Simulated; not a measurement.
{"formula": "LaAgIn3", "space_group": "I4mm", "property": "plasma frequency and Fermi velocity", "method": {"name": "r²SCAN", "program": "The DFT code and BoltzTraP2 26.3.1", "known_error": "In our tests on 28 metals, its plasma frequencies missed the measured ones by 13% in the median and were mostly too high, most of all in the magnets Fe and FeSn, at 1.7 and 2.6 times the measured."}, "notes": ["BoltzTraP2 interpolated the bands from 387 irreducible k-points. The sums over the Fermi surface are at 300 K, without spin–orbit coupling. The plasma frequency is Drude's, unscreened. All electrons are taken to have one mean free path λ, which isn't calculated. Correlations that make electrons heavier are left out."], "values": {"plasma_frequency_eV": 3.62, "rms_fermi_velocity_1e5_m_per_s": 7.33, "resistivity_times_mean_free_path_1e-16_ohm_m2": 30.8, "lowest_plasma_frequency_eV": 2.02, "highest_plasma_frequency_eV": 4.19, "resistivity_times_mean_free_path_along_best_axis_1e-16_ohm_m2": 23.9, "resistivity_times_mean_free_path_along_worst_axis_1e-16_ohm_m2": 73.5}, "structure": {"cell": {"a": 4.587, "c": 12.163}, "sites": [["La", "2a", 0, 0, 0], ["Ag", "2a", 0, 0, 0.379], ["In", "2a", 0, 0, 0.596], ["In", "4b", 0, 0.5, 0.2508]], "relaxed_in": "r²SCAN", "starting_structure": "a calculated one from the Alexandria database"}, "ground_state": {"method": "r²SCAN", "program": "dft", "energy_above_hull_meV_per_atom": 3, "magnetic_order": "none"}, "notes_on_the_results": {"notes": ["The plasma frequency is 4.19 eV in the ab plane and 2.02 along c, with a root mean square of 3.62. On their own k-mesh, these sums have 0.24 states per eV and atom at the Fermi level.", "The resistivity times λ is 23.9 × 10⁻¹⁶ Ω m² in the ab plane and 73.5 along c, with a harmonic mean of 30.8."]}, "run_times": {"this_property": ["r²SCAN single point with band energies, 4 runs (5 atoms, 400 k-points): from 15 s (bands at 65 k-points) to 35 s (bands at 320 k-points) on 4 vCPUs (AMD EPYC), summing to 1.7 min.", "r²SCAN single point with band energies (5 atoms, 400 k-points, bands at 387 k-points): 11 s on 16 vCPUs (AMD EPYC).", "BoltzTraP2, band interpolation and Boltzmann transport, 3 runs (5 atoms): from 7 s (3 bands, 65 irreducible k-points) to 10 s (3 bands, 387 irreducible k-points) on 4 vCPUs (AMD EPYC), summing to 27 s.", "Together these used 11 vCPU-minutes."]}}